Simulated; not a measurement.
{"formula": "EuBiW2O9", "space_group": "Pnma", "property": "each d shell's own U and V, and the gap and moments with them", "method": {"name": "linear response for U and V, starting from the crystal as relaxed in r²SCAN", "program": "dft", "settings": {"element": "W"}, "run_in": "PBEsol+U+V", "in_general": "U, the repulsion within a d shell, and V, that with the ligands' p shells, come from their occupations' response to shifted levels, self-consistently in PBEsol, on the ground state's structure and magnetic order. A U belongs to its functional and orbitals, here the 2+ ions'. Gaps missed measured ones by 0.7 eV on average. A 3d oxide's valence top can be falsely O p, as in LiCoO₂. The DFT code calculates the states, their responses and each U and V. Our own scripts take means, gaps and orbitals' shares from its outputs, and the middle of any V that it gives only as a range."}, "caution": "Some of these results are doubtful; see the notes after them.", "structure": {"cell": {"a": 32.385, "b": 5.664, "c": 3.994}, "sites": [["Eu", "4c", 0.1671, 0.25, 0.2326], ["Bi", "4c", 0.0274, 0.25, 0.8008], ["W", "4c", 0.2942, 0.25, 0.2965], ["W", "4c", 0.4217, 0.25, 0.7946], ["O", "4c", 0.2404, 0.25, 0.2243], ["O", "4c", 0.298, 0.25, 0.7424], ["O", "4c", 0.4275, 0.25, 0.2406], ["O", "8d", 0.0284, 0.5225, 0.234], ["O", "8d", 0.1117, 0.5036, 0.2334], ["O", "8d", 0.1784, 0.0243, 0.729]], "relaxed_in": "r²SCAN", "starting_structure": "a measured one from the Crystallography Open Database"}, "values": {"mean_U_by_linear_response_in_eV": null, "mean_V_to_the_ligands_by_linear_response_in_eV": null, "band_gap_by_PBEsol+U+V_in_eV": null, "largest_moment_of_an_atom_by_PBEsol+U+V_in_μB": null, "d_share_of_the_valence-band_top_by_PBEsol+U+V_in_%": null}, "notes_on_the_results": {"notes": ["Linear response in the DFT code, in PBEsol, gives this crystal no U. With a first guess of U, 3.4 eV on W, the lowest state that was found in this cell has moments, and a gap of under 0.3 eV or none. The f electrons of Eu have no U, which may be why. In our tests the response of a magnetic metal seldom gave a sound U."], "on_the_method": {"caveats": ["The f electrons of Eu have no U, which may be why. In our tests the response of a magnetic metal seldom gave a sound U."]}}, "run_times": {"this_calculation": ["PBEsol+U+V ground-state search (52 atoms, 8 k-points, spin-polarised): 9.7 min on 60 vCPUs (AMD EPYC)."]}}